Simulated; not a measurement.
{"formula": "C8H12FNO4S", "space_group": "P-1", "property": "spin–orbit splittings at the band edges", "method": {"name": "r²SCAN with spin–orbit coupling", "program": "dft", "known_error": "In our tests on 11 semiconductors with no atom heavier than tellurium, r²SCAN's split-off energies were typically 5% under the measured ones (in Carrier and Wei, arXiv:cond-mat/0403409), while its gaps are usually too narrow, and its spin splittings have had only one test against measurement (Sakano et al., arXiv:1205.3005)."}, "notes": ["The bands, and so the gap, were made self-consistent with spin–orbit coupling, with no atom moved.", "The crystal has an inversion, which with time reversal keeps every level twofold, so no band's spins are split.", "Coordinates of k are in the reciprocal axes of the conventional cell.", "The remaining notes are on the crystal's structure and ground state.", "In a crystal of molecules, the gap in r²SCAN+rVV10 was typically 35 to 45% narrower than by G₀W₀ in our tests."], "values": {"r²SCAN_gap_without_the_coupling_eV": 3.58, "r²SCAN_gap_with_the_coupling_eV": 3.58, "valence_top_at": "zone-boundary point k = (0.5, 0.5, 0)", "conduction_bottom_at": "Γ", "valence_spin_splitting_meV": 0, "valence_spin_splitting_coefficient_α_eV_Å": 0, "conduction_spin_splitting_meV": 0, "conduction_spin_splitting_coefficient_α_eV_Å": 0}, "structure": {"cell": {"a": 6.917, "b": 7.479, "c": 9.624, "alpha": 80.61, "beta": 81.14, "gamma": 78.35}, "sites": [["C", "2i", 0.0313, 0.357, 0.3031], ["C", "2i", 0.0505, 0.6147, 0.1129], ["C", "2i", 0.0532, 0.2218, 0.9711], ["C", "2i", 0.2499, 0.167, 0.9543], ["C", "2i", 0.2631, 0.4015, 0.7342], ["C", "2i", 0.3039, 0.2547, 0.6318], ["C", "2i", 0.3803, 0.2631, 0.8424], ["C", "2i", 0.4663, 0.1414, 0.7213], ["H", "2i", 0.0411, 0.8485, 0.9466], ["H", "2i", 0.0541, 0.3871, 0.4061], ["H", "2i", 0.0685, 0.7422, 0.6806], ["H", "2i", 0.1726, 0.2984, 0.2475], ["H", "2i", 0.1814, 0.1797, 0.6432], ["H", "2i", 0.3189, 0.0501, 1.0236], ["H", "2i", 0.3497, 0.2987, 0.5201], ["H", "2i", 0.3394, 0.5164, 0.6922], ["H", "2i", 0.3577, 0.674, 0.9188], ["H", "2i", 0.4736, -0.0077, 0.7484], ["H", "2i", 0.4287, 0.3745, 0.1495], ["H", "2i", 0.4901, 0.3135, 0.8891], ["O", "2i", 0.1485, 0.9208, 0.259], ["O", "2i", 0.2331, 0.5617, 0.0808], ["O", "2i", 0.2883, 0.636, 0.408], ["O", "2i", 0.4501, 0.716, 0.8384], ["N", "2i", 0.058, 0.4767, 0.7817], ["S", "2i", 0.2924, 0.8233, 0.3491], ["F", "2i", 0.2605, 0.9345, 0.481]], "relaxed_in": "r²SCAN+rVV10", "starting_structure": "a measured one from the Crystallography Open Database"}, "ground_state": {"method": "r²SCAN+rVV10", "program": "dft", "energy_above_hull_meV_per_atom": 254, "magnetic_order": "none"}, "notes_on_the_results": {"notes": ["Without the coupling, neither edge is a threefold level that lies clear of the other bands, so no split-off energy is given.", "The remaining notes are on the crystal's structure and ground state.", "Its volume ends 11% smaller and its cell's c ends 7% shorter than in the measured structure from which it began. The calculation leaves out thermal and zero-point expansion."]}, "run_times": {"this_property": ["r²SCAN single point, 2 runs (54 atoms): 8 s (24 k-points) and 14 s (90 k-points) on 16 vCPUs.", "r²SCAN single point with band energies, 3 runs (54 atoms, 24 k-points): from 6 s (bands at 15 k-points) to 18 s (bands at 91 k-points) on 16 vCPUs (AMD EPYC), summing to 36 s.", "r²SCAN+SOC single point with band energies (54 atoms, 24 k-points, with a search for the band edges over many further k-points): 23 s on 16 vCPUs (AMD EPYC).", "Together these used 22 vCPU-minutes."]}}